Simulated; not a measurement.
{"formula": "MgPd2Zn3", "space_group": "C2/c", "property": "Bader charges", "method": {"name": "r²SCAN, with Bader's analysis of the density", "program": "our DFT code", "known_error": "In our tests on over 100 crystals, our DFT code's and VASP's mean charges of an element differed by 0.01 e in the median, and by about 0.3 e at most, in perchlorates, where our DFT code's match a calculation with all the electrons."}, "notes": ["Sites are numbered by element in the order of the structure's list, and are given only where an element's atoms differ by 0.05 e or more.", "A Bader charge is not an oxidation state: in a salt it's usually smaller, and in an alloy it also counts how the atoms share the space.", "Our own script averages the atoms' charges, and gives any maximum of the density on a bond between two like atoms of a non-metal or metalloid to those atoms.", "Electrons between the atoms, as in an electride, count as an atom's unless the density has a maximum there."], "values": {"mean_charges_e": {"Mg": 1.59, "Pd": -0.93, "Zn": 0.09}, "charges_of_unlike_sites_e": {"Zn1": -0.02, "Zn2": 0.15}, "mean_basin_volumes_Å3": {"Mg": 5.4, "Pd": 20.3, "Zn": 13.7}}, "structure": {"cell": {"a": 5.299, "b": 8.286, "c": 8.201, "beta": 104.16}, "sites": [["Mg", "4e", 0, 0.1288, 0.25], ["Pd", "8f", 0.1701, 0.1279, 0.6063], ["Zn", "4e", 0, 0.617, 0.25], ["Zn", "8f", 0.16, 0.3794, 0.0662]], "relaxed_in": "r²SCAN", "starting_structure": "a calculated one from the Alexandria database"}, "ground_state": {"method": "r²SCAN", "program": "our DFT code", "energy_above_hull_meV_per_atom": 40, "magnetic_order": "none"}, "run_times": {"this_property": ["Our DFT code, r²SCAN single point with Bader charges (12 atoms, 480 k-points): 18 s on 16 vCPUs (AMD EPYC)."]}}